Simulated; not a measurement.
{"formula": "Hf3Mn2Au", "space_group": "P4/mmm", "property": "relaxed structure and formation energy", "method": {"name": "r²SCAN", "program": "our DFT code", "known_error": "On magnetic metals in our tests, it missed measured formation enthalpies by 0.08 eV per atom and volumes by 2% on average. Its competing phases and elements may have used any of our builds. Put on one zero, their energies agreed within 0.13 meV per atom in nine of ten, but about one magnetic run in fifty ended in another state."}, "notes": ["A learned potential took the relaxation's first steps, and DFT finished it. No distortion of lower symmetry was looked for, except any that an order of spins or orbitals brings, so the crystal may be unstable against one.", "The values with spin–orbit coupling rest on a further run, with no atom moved and the spins started along c. All the others leave it out. In our tests on six compounds, our DFT code and VASP differed by 0.01 eV per atom on average in the coupling's effect on the formation energy.", "The hull is built from a list of measured and predicted phases of these elements, in the same method. Most of those were relaxed by a learned potential and then loosely by DFT, which in a few left the potential's cell as it was.", "In our tests the cohesive energies of 22 transition metals missed by 0.4 eV per atom on average, and a compound carries its elements' errors in proportion.", "The states at the Fermi level are averaged over about 0.1 eV.", "A label such as Hf1 counts that element's sites, in the structure's order.", "The formation energy is relative to hcp Hf, antiferromagnetic δ-Mn (lower in r²SCAN than its usual form) and fcc Au.", "Our list of phases has no other structure of this formula, so none was compared.", "r²SCAN can give a metal moments that are too large, or that the real one lacks, and can choose the wrong order.", "r²SCAN's large moments on Mn made several metals' volumes over 5% too large in our tests."], "values": {"formation_energy_eV_per_atom": -0.196, "energy_above_hull_meV_per_atom": 130, "cohesive_energy_eV_per_atom": 5.02, "band_gap_eV": 0.0, "states_at_fermi_level_per_eV_per_atom": 1.03, "unenhanced_sommerfeld_coefficient_mJ_per_K2_per_mol_of_atoms": 2.42, "density_g_per_cm3": 12.81, "volume_Å3_per_atom": 18.2, "magnetic_order": "antiferromagnetic", "kind_of_order_is_decided_in_this_method": true, "net_moment_μB_per_formula_unit": 0.0, "formation_energy_with_spin_orbit_eV_per_atom": -0.215, "band_gap_with_spin_orbit_eV": 0.0, "states_at_fermi_level_with_spin_orbit_per_eV_per_atom": 0.99, "dimensions_of_bonding": 3, "is_polar": false, "nearest_neighbours_Å": {"Hf–Mn": 2.83, "Hf–Au": 2.95}, "neighbours": {"Hf1": "8 Mn at 2.84 Å and 6 Hf (4 at 3.24 and 2 at 3.34 Å)", "Hf2": "4 Mn at 2.83 Å, 4 Au at 2.95 Å and 6 Hf (4 at 3.24, 1 at 3.34 and 1 at 3.71 Å)", "Mn": "8 Hf (4 at 2.83 and 4 at 2.84 Å) and 4 Mn at 3.24 Å", "Au": "8 Hf at 2.95 Å and 4 Au at 3.24 Å"}, "shortest_distances_of_other_pairs_Å": {"Mn–Au": 3.51}, "lowest_mixture_of_other_formulas": [{"formula": "Hf2Au", "space_group": "I4/mmm", "share_of_atoms": 0.5, "formation_energy_eV_per_atom": -0.461, "structure_is_from": "the Materials Project"}, {"formula": "HfMn2", "space_group": "P6_3/mmc", "share_of_atoms": 0.5, "formation_energy_eV_per_atom": -0.192, "structure_is_from": "the Materials Project"}], "energy_above_that_mixture_meV_per_atom": 130}, "structure": {"cell": {"a": 3.243, "c": 10.38}, "sites": [["Hf", "1a", 0, 0, 0], ["Hf", "2g", 0, 0, 0.3214], ["Mn", "2h", 0.5, 0.5, 0.1621], ["Au", "1d", 0.5, 0.5, 0.5]], "relaxed_in": "r²SCAN", "before_relaxation": {"source": "a calculated one from the Alexandria database", "space_group": "P4/mmm", "cell": {"a": 3.165, "c": 10.244}, "sites": [["Hf", "1a", 0, 0, 0], ["Hf", "2g", 0, 0, 0.3029], ["Mn", "2h", 0.5, 0.5, 0.1596], ["Au", "1d", 0.5, 0.5, 0.5]]}}, "run_times": {"relaxation_and_ground_state": ["The learned potential PET-OMat, first guess at the structure, which DFT may not use (6 atoms): 11 s on 4 vCPUs (Intel Xeon).", "Our DFT code, r²SCAN single point, 22 runs: from 8 s (6 atoms, 432 k-points, light settings) to 63 s (12 atoms, 242 k-points, spin-polarised, light settings) on 4 vCPUs, summing to 10 min.", "Our DFT code, r²SCAN single point, 4 runs (12 atoms, spin-polarised): from 10 s (200 k-points, light settings) to 36 s (484 k-points) on 16 vCPUs (AMD EPYC), summing to 87 s.", "Our DFT code, r²SCAN relaxation (6 atoms, 392 k-points, 5 steps): 18 s on 4 vCPUs (AMD EPYC).", "Our DFT code, r²SCAN relaxation, 3 runs (spin-polarised): from 15 s (6 atoms, 324 k-points, 7 steps) to 23 s (12 atoms, 162 k-points, 6 steps) on 16 vCPUs, summing to 56 s.", "Our DFT code, r²SCAN single point, 4 runs (6 atoms, spin-polarised, light settings): from 41 s (400 k-points) to 48 s (392 k-points) on 4 vCPUs (AMD EPYC), summing to 3.0 min.", "Our DFT code, r²SCAN single point with band energies (12 atoms, 484 k-points, bands at 126 k-points, spin-polarised): 58 s on 16 vCPUs (AMD EPYC).", "Our DFT code, r²SCAN single point with density of states (12 atoms, 98 k-points, 784-point k-mesh for the density of states, spin-polarised): 18 s on 16 vCPUs (AMD EPYC).", "Our DFT code, r²SCAN+SOC single point with density of states (12 atoms, 98 k-points, 784-point k-mesh for the density of states): 52 s on 16 vCPUs (AMD EPYC).", "Together these used 2.1 vCPU-hours."]}}